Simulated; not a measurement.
{"material": "amorphous SiO₂/largely crystalline HfO₂ with an oxide layer of 50% Ba and 50% Po", "family": "dipole layers between amorphous silica and largely crystalline hafnia", "design": {"dopant": "Ba", "codopant": "Po", "share": 50}, "added_cations_1e14_per_cm2": {"Ba": 3.63, "Po": 3.63}, "method": "Learned potentials made this structure. NEP89 quenched the two films, and PET-MAD relaxed them, and then, with every mass set to 25 u, melted the middle of the stack at 5000 K, held it at 3200 K for 4.5 ps, cooled it to 1400 K in 9 ps and then to 100 K, and relaxed it. r²SCAN at 500 eV (PAW, Γ point, dipole correction) then relaxed it for up to 12 steps, towards 0.12 eV/Å. Atoms tagged 0 stayed where the potentials put them, and those tagged 2 moved as one body. The undoped stacks' and crystalline oxides' values were calculated beforehand in the DFT code, with the same PAW files. A threshold shift is the vacuum step of a blank, which is the same stack with a layer of HfO₂, less this stack's.", "check_against_measurements": "This method missed its check: for six elements, differences between mean shifts were 0.32 V off, where 0.25 was allowed and predicting no change gives 0.44. That supports a large change's direction, and not its size. The other quantities are unchecked. No measured shift was compared for Ba. No measured shift was compared for Po.", "limits": "There is no silicon channel, gate metal or fixed charge, and the layer was put at the interface by hand. The potentials have no explicit long-range electrostatics. PET-MAD's energies favour large dipoles more than r²SCAN's do, so it probably exaggerates differences between layers. The slab's free faces can set its gap. The melt's height is fixed by an assumed volume for each oxide, which the added thickness mostly repeats.", "note": "This is one small glass. Its step scatters from glass to glass by 0.6 to 1.2 V, depending on the layer, so only the mean of many is a prediction. A state's shares are as the DFT code divides it among the atoms, and another division would give other shares.", "zero_of_the_shifts": "The blank only adds HfO₂ to HfO₂, which should shift nothing, yet its vacuum step lies 0.26 ± 0.05 V from that of the stack with no layer, for an unknown cause. So the zero of these shifts is unsure by about that much, and those from the blank were mostly more negative than the measured ones.", "threshold_shift_of_all_cells_V": {"mean": -1.152, "standard_error": 0.073, "cells": 127, "mean_from_the_stack_with_no_layer": -0.888}, "r2SCAN": {"vacuum_step_hafnia_less_silica_eV": -0.168, "slab_gap_eV": 3.178, "highest_filled_state_shares": {"O": 0.96, "Si": 0.0, "Hf": 0.03, "Ba": 0.0, "Po": 0.01}, "lowest_empty_state_shares": {"O": 0.47, "Si": 0.01, "Hf": 0.04, "Ba": 0.01, "Po": 0.47}, "threshold_shift_V": -1.622, "largest_force_left_eV_per_angstrom": 0.671, "dopants": {"Ba": {"effective_coordination_number": 5.82, "oxygen_bond_angstrom": 2.743, "share_of_its_oxygens_on_Si": 0.55, "share_of_its_oxygens_on_Hf": 0.45}, "Po": {"effective_coordination_number": 3.85, "oxygen_bond_angstrom": 2.098, "share_of_its_oxygens_on_Si": 0.33, "share_of_its_oxygens_on_Hf": 0.6}}, "Si_O_Si_bridges": 41, "oxygens_on_one_Si": 13, "O_O_bonds": 0}, "structure_from_the_learned_potentials": {"cell_angstrom": [10.5, 10.5, 30.0], "elements": "O O Si O Si O Si O O O O Si O Si O O Si O O O O O O Si O O O O Si O O O Si Si Si O O Si O O Si O Si O O Si Si O O Si O Si Si O Si Si O O O O O O O O O O O Si O O Si Si Hf O O Hf O Hf Hf O O O O O O Hf O Hf O O O O O Hf Hf O Hf Hf O O Hf Hf O O Hf Hf Hf O O Hf O Hf O O O O O O Hf Hf O O O Hf O Hf O O O O O O O O O O O O Hf O O O Hf Hf Ba Po O O O O O O Po Po O Ba O O O Ba Ba Po O O", "tags": "11100011000100101010111111001111011110100100110001010000101110011011010122222211221222221121222212211121121121211122221212121121112111112112112111111111111111111111", "positions_angstrom": [[6.836, 3.028, 10.584], [2.931, 5.221, 10.089], [1.564, 5.749, 10.733], [10.055, 2.446, 9.144], [4.059, 4.326, 6.194], [10.076, 6.903, 7.986], [2.856, 6.308, 13.551], [6.48, 4.232, 12.956], [9.13, 8.247, 6.107], [6.52, 6.773, 7.949], [8.006, 0.011, 6.039], [4.947, 9.562, 10.842], [5.602, 4.932, 6.128], [1.937, 6.441, 5.886], [1.246, 7.153, 9.934], [5.473, 0.71, 6.776], [6.018, 5.799, 13.28], [7.048, 4.171, 8.181], [6.874, 6.764, 12.295], [9.766, 10.467, 7.892], [8.86, 0.574, 10.428], [5.395, 9.562, 12.3], [1.892, 1.985, 10.336], [3.31, 1.574, 9.619], [5.402, 5.129, 9.78], [9.588, 6.997, 12.012], [3.003, 5.303, 5.348], [2.064, 6.485, 7.511], [9.082, 1.169, 11.938], [5.074, 2.042, 12.408], [4.194, 2.905, 9.716], [4.412, 6.042, 13.091], [3.913, 1.186, 6.62], [8.221, 6.731, 11.313], [6.882, 4.417, 9.781], [0.857, 6.588, 16.019], [0.213, 3.964, 15.178], [9.46, 9.825, 6.402], [8.025, 5.331, 10.439], [7.665, 1.368, 8.234], [1.809, 9.397, 6.143], [7.921, 7.845, 10.101], [6.841, 5.403, 7.125], [6.835, 9.361, 8.152], [9.753, 8.565, 14.737], [0.467, 2.846, 10.414], [6.793, 7.977, 9.008], [0.389, 10.054, 5.618], [3.007, 0.001, 5.911], [4.788, 1.592, 16.289], [3.948, 2.685, 5.902], [4.024, 4.461, 9.248], [1.074, 7.456, 8.346], [0.328, 6.162, 5.581], [9.141, 1.09, 8.908], [9.542, 6.713, 6.459], [4.748, 7.558, 16.58], [3.537, 4.511, 7.675], [3.958, 0.213, 10.284], [7.781, 1.907, 12.648], [0.589, 4.448, 10.506], [3.166, 1.264, 8.066], [1.465, 8.93, 7.706], [1.866, 5.944, 12.291], [2.491, 7.821, 13.972], [2.218, 7.992, 5.381], [10.296, 2.284, 11.794], [6.427, 2.775, 12.149], [8.254, 5.712, 6.346], [5.34, 8.394, 9.824], [6.946, 0.243, 7.282], [1.266, 5.031, 15.774], [9.843, 8.811, 24.215], [2.839, 2.314, 22.646], [8.088, 4.718, 24.641], [8.092, 0.903, 23.126], [9.837, 2.316, 22.643], [4.59, 0.903, 23.129], [6.606, 6.827, 16.713], [9.823, 1.1, 18.932], [2.84, 7.561, 22.63], [1.091, 9.955, 24.647], [8.15, 1.169, 21.015], [8.094, 9.96, 24.647], [9.841, 5.034, 22.827], [6.342, 8.812, 24.219], [6.34, 10.288, 22.837], [1.093, 6.149, 23.109], [6.726, 6.738, 18.799], [8.087, 3.688, 20.441], [4.588, 9.959, 24.652], [1.194, 8.817, 20.53], [9.846, 7.562, 22.627], [2.842, 3.567, 24.228], [6.34, 3.57, 24.223], [8.089, 2.274, 24.598], [2.64, 2.308, 20.568], [9.839, 3.568, 24.225], [9.842, 10.288, 22.831], [3.305, 8.931, 18.643], [4.686, 10.468, 19.255], [8.207, 5.22, 19.008], [4.592, 2.272, 24.603], [6.368, 9.271, 19.014], [6.291, 7.778, 20.496], [1.091, 0.902, 23.125], [9.808, 2.563, 20.378], [1.101, 6.335, 20.987], [1.091, 7.513, 24.585], [9.852, 7.701, 20.538], [1.091, 4.712, 24.643], [1.176, 5.059, 19.189], [9.393, 10.46, 12.923], [4.637, 6.525, 20.983], [6.341, 5.035, 22.821], [8.094, 7.519, 24.58], [6.336, 2.314, 22.642], [2.843, 5.032, 22.829], [2.955, 7.615, 20.422], [8.092, 6.152, 23.107], [1.47, 0.078, 14.115], [4.592, 4.716, 24.643], [8.143, 6.351, 20.893], [2.841, 8.81, 24.217], [0.981, 1.097, 20.978], [8.059, 10.308, 19.473], [1.087, 2.269, 24.6], [1.004, 3.616, 20.684], [7.673, 8.466, 16.4], [8.632, 6.051, 16.774], [6.343, 7.565, 22.628], [3.02, 3.867, 19.416], [2.646, 6.415, 18.887], [2.545, 5.166, 14.691], [8.062, 8.913, 20.908], [9.875, 3.892, 18.724], [4.595, 7.518, 24.58], [6.756, 4.656, 17.44], [6.434, 2.514, 20.56], [2.841, 10.286, 22.834], [9.654, 9.094, 18.983], [6.478, 1.206, 19.074], [4.592, 6.151, 23.108], [0.948, 10.263, 19.202], [7.059, 9.95, 14.264], [9.762, 7.786, 16.688], [1.215, 9.831, 17.259], [3.452, 1.846, 15.45], [4.57, 1.406, 20.905], [2.694, 0.957, 19.073], [4.549, 9.076, 20.73], [9.971, 6.41, 18.978], [3.18, 8.913, 16.587], [4.553, 4.53, 18.146], [1.797, 4.428, 17.2], [2.755, 2.347, 13.183], [4.66, 2.564, 17.622], [6.209, 1.629, 15.568], [5.603, 4.12, 19.809], [8.025, 3.789, 15.315], [1.097, 1.853, 16.48], [0.6, 8.998, 13.279], [6.464, 6.009, 14.815], [4.554, 0.045, 17.023]]}, "structure_after_r2SCAN": {"cell_angstrom": [10.5, 10.5, 30.0], "elements": "O O Si O Si O Si O O O O Si O Si O O Si O O O O O O Si O O O O Si O O O Si Si Si O O Si O O Si O Si O O Si Si O O Si O Si Si O Si Si O O O O O O O O O O O Si O O Si Si Hf O O Hf O Hf Hf O O O O O O Hf O Hf O O O O O Hf Hf O Hf Hf O O Hf Hf O O Hf Hf Hf O O Hf O Hf O O O O O O Hf Hf O O O Hf O Hf O O O O O O O O O O O O Hf O O O Hf Hf Ba Po O O O O O O Po Po O Ba O O O Ba Ba Po O O", "tags": "11100011000100101010111111001111011110100100110001010000101110011011010122222211221222221121222212211121121121211122221212121121112111112112112111111111111111111111", "positions_angstrom": [[6.903, 2.932, 10.509], [2.927, 5.184, 10.066], [1.591, 5.724, 10.746], [10.055, 2.446, 9.144], [4.059, 4.326, 6.194], [10.076, 6.903, 7.986], [2.843, 6.047, 13.625], [6.479, 3.985, 12.879], [9.13, 8.247, 6.107], [6.52, 6.773, 7.949], [8.006, 0.011, 6.039], [4.845, 9.482, 10.856], [5.602, 4.932, 6.128], [1.937, 6.441, 5.886], [1.228, 7.114, 9.93], [5.473, 0.71, 6.776], [6.023, 5.504, 13.321], [7.048, 4.171, 8.181], [6.793, 6.585, 12.367], [9.766, 10.467, 7.892], [8.889, 0.468, 10.378], [5.185, 9.363, 12.341], [1.89, 1.966, 10.336], [3.304, 1.546, 9.627], [5.411, 5.074, 9.81], [9.44, 7.04, 12.128], [3.003, 5.303, 5.348], [2.064, 6.485, 7.511], [9.107, 0.997, 11.906], [5.078, 1.832, 12.205], [4.204, 2.869, 9.699], [4.413, 5.758, 13.227], [3.913, 1.186, 6.62], [8.132, 6.666, 11.369], [6.891, 4.363, 9.785], [0.098, 5.92, 15.096], [0.261, 3.193, 14.923], [9.46, 9.825, 6.402], [8.021, 5.28, 10.469], [7.665, 1.368, 8.234], [1.809, 9.397, 6.143], [7.846, 7.796, 10.167], [6.841, 5.403, 7.125], [6.835, 9.361, 8.152], [9.816, 8.576, 14.905], [0.46, 2.802, 10.449], [6.793, 7.977, 9.008], [0.389, 10.054, 5.618], [3.007, 0.001, 5.911], [5.006, 1.016, 16.209], [3.948, 2.685, 5.902], [4.035, 4.423, 9.248], [1.074, 7.456, 8.346], [0.328, 6.162, 5.581], [9.141, 1.09, 8.908], [9.542, 6.713, 6.459], [4.794, 6.969, 16.497], [3.537, 4.511, 7.675], [3.879, 0.144, 10.277], [7.771, 1.682, 12.572], [0.61, 4.404, 10.62], [3.166, 1.264, 8.066], [1.465, 8.93, 7.706], [1.945, 6.068, 12.261], [2.491, 7.441, 14.337], [2.218, 7.992, 5.381], [10.286, 2.145, 11.781], [6.443, 2.563, 12.038], [8.254, 5.712, 6.346], [5.326, 8.39, 9.795], [6.946, 0.243, 7.282], [0.965, 4.566, 15.397], [10.003, 8.248, 24.113], [2.999, 1.751, 22.544], [8.248, 4.155, 24.54], [8.252, 0.341, 23.024], [9.997, 1.753, 22.541], [4.75, 0.341, 23.028], [6.646, 6.295, 16.751], [10.011, 0.56, 18.86], [3.0, 6.999, 22.528], [1.251, 9.393, 24.545], [8.305, 0.627, 20.916], [8.254, 9.397, 24.546], [10.001, 4.472, 22.725], [6.502, 8.25, 24.117], [6.5, 9.726, 22.735], [1.253, 5.586, 23.008], [6.712, 6.088, 18.806], [8.082, 3.122, 20.241], [4.748, 9.396, 24.55], [1.357, 8.262, 20.399], [10.006, 6.999, 22.525], [3.002, 3.004, 24.126], [6.5, 3.008, 24.121], [8.249, 1.711, 24.497], [2.805, 1.788, 20.396], [9.999, 3.005, 24.123], [10.002, 9.726, 22.729], [3.455, 8.315, 18.52], [4.844, 9.864, 19.176], [8.359, 4.702, 18.912], [4.752, 1.709, 24.501], [6.55, 8.667, 18.917], [6.437, 7.231, 20.441], [1.251, 0.34, 23.023], [9.937, 2.021, 20.312], [1.233, 5.797, 20.87], [1.251, 6.95, 24.483], [10.018, 7.165, 20.44], [1.251, 4.149, 24.541], [1.259, 4.528, 19.081], [9.421, 10.23, 12.825], [4.808, 5.955, 20.917], [6.501, 4.472, 22.72], [8.254, 6.957, 24.479], [6.496, 1.752, 22.541], [3.003, 4.469, 22.727], [3.13, 7.029, 20.341], [8.252, 5.59, 23.006], [1.487, -0.124, 13.989], [4.752, 4.153, 24.542], [8.333, 5.797, 20.774], [3.001, 8.248, 24.116], [1.189, 0.568, 20.848], [8.218, 9.746, 19.377], [1.247, 1.706, 24.498], [1.16, 3.082, 20.611], [7.839, 7.857, 16.36], [8.643, 5.462, 16.861], [6.503, 7.002, 22.527], [2.766, 3.047, 18.776], [2.93, 5.67, 18.918], [2.367, 4.747, 14.471], [8.249, 8.373, 20.813], [9.988, 3.328, 18.686], [4.754, 6.956, 24.479], [6.753, 4.07, 17.472], [6.508, 1.922, 20.481], [3.001, 9.724, 22.732], [9.802, 8.532, 18.818], [6.61, 0.62, 19.003], [4.751, 5.588, 23.006], [1.118, 9.689, 19.069], [7.154, 9.397, 14.164], [9.839, 7.174, 16.54], [1.406, 9.232, 17.116], [3.639, 1.163, 15.378], [4.692, 0.738, 20.834], [2.885, 0.336, 18.967], [4.712, 8.473, 20.642], [10.123, 5.895, 18.869], [3.374, 8.498, 16.463], [4.601, 3.946, 18.128], [1.408, 4.423, 16.948], [2.789, 1.996, 13.241], [4.873, 2.033, 17.471], [6.4, 1.084, 15.417], [5.146, 3.291, 19.932], [8.045, 3.245, 15.249], [1.336, 1.538, 16.608], [0.535, 8.79, 13.34], [6.572, 5.566, 14.828], [4.89, -0.505, 16.972]]}, "run_times": ["melt and quench of 2 cells with the learned potential PET-MAD, 64 runs (164 atoms): 2,503 to 6,316 s each on 4 vCPUs (AMD EPYC, Intel Xeon).", "r²SCAN relaxation, 127 runs (164 atoms): 469 to 2,619 s each on 16 vCPUs (AMD EPYC, Intel Xeon).", "HSE06 single point, 4 runs (164 atoms): 750 to 1,124 s each on 16 vCPUs (AMD EPYC, Intel Xeon)."]}